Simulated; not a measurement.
{"material": "amorphous Sn₅₃Zn₄₀Ge₇ oxide", "family": "amorphous oxide semiconductors", "design": {"base": "Sn", "second": "Zn", "second_percent": 40, "third": "Ge", "third_percent": 7, "fourth": null, "fourth_percent": 0}, "nominal_atomic_percent": {"Ge": 2.69, "O": 61.54, "Sn": 20.38, "Zn": 15.38}, "method": "The learned potential PET-MAD-S 1.6 cooled 6 melts of about 100 atoms (starting temperature 3200 to 3700 K) at 69 to 220 K/ps, with its pressure corrected to DFT's, to 45% of their starting temperature, and then to 300 K in a few ps. r²SCAN+rVV10 then relaxed each glass's atoms and volume at 0 K. Springs kept the hot anions from pairing. So fast a quench leaves more disorder than a real glass has, and the composition may really crystallise or unmix. VASP then calculated the cells in r²SCAN+rVV10 at one k-point, without spin. A cell counts as relaxed if no force is over 0.15 eV/Å. A learned potential proposes how the ions follow a strain or a field, and directions in which it slides are pinned. That can leave one cell's modulus a fifth too high. The moduli are Voigt's averages, an upper bound. Neighbours are counted within 1.32 times the cation's usual distance to its three nearest anions, and their means are over the cations. The mean bond length averages each kind of bond's median. The formation energy is from the elements' crystals and molecules, whose runs had their own cutoff and k-meshes, with no correction. The electrons' responses are plain r²SCAN's. ε∞ is from our DFT code, by perturbation theory on a 3×3×3 mesh, with the cells as VASP had relaxed them. The ions' part of κ is VASP's, with Born charges from a finite field at one k-point. The spectrum is VASP's, of independent electrons on a 3×3×3 mesh, with the empty bands raised by HSE06's shift. Tauc's line is fitted where α is 30,000 to 200,000 per cm, and no gap is given where it ends well below the cells' lowest transitions. The index is at 633 nm, from our DFT code's ε∞, with that spectrum's dispersion.", "check_against_measurements": {"summary": "Against measurements on dense films and bulk glasses of oxides and oxynitrides, this method's mean error, and its root-mean-square error in a change, were: density 1% low and 5% (45 cases); Young's modulus 18% low and 21% (29 cases); index 1% high and 3% (34 cases); dielectric constant κ 3% low and 37% (76 cases); Tauc gap 13% low and 23% (31 cases, and 1 with no value). Over amorphous materials of all sorts, they were 1% high and 2% for 50 bond lengths, and 1% high and 13% for 53 coordination numbers. No formation energy or thermal conductivity was compared. Those cases had ε∞ from VASP's finite field at one k-point, so the index and κ with our DFT code's ε∞ haven't been compared with measurements.", "properties": {"density": {"bar": "met", "least_change_taken_as_resolved": "12%"}, "Young's modulus": {"bar": "missed, with an error in a change of 21% (23% among films), against a bar of 11% and 64% for predicting no change", "least_change_taken_as_resolved": "26%"}, "refractive index": {"bar": "missed, with an error in a change of 4.1% among films, against a bar of 3.5% and 19% for predicting no change", "least_change_taken_as_resolved": "7%"}, "dielectric constant κ": {"bar": "missed, with an error in a change of 37% (45% among films), against a bar of 15% and 90% for predicting no change", "least_change_taken_as_resolved": "57%"}, "mean bond length": {"bar": "missed, with an error in a change of 2.7% among films, against a bar of 2% and 22% for predicting no change", "least_change_taken_as_resolved": "4%"}, "mean coordination number": {"bar": "missed, with an error in a change of 13% (15% among films), against a bar of 10% and 69% for predicting no change", "least_change_taken_as_resolved": "17%"}}}, "density_g_per_cm3": {"mean": 6.159, "standard_error": 0.071, "cells": 6}, "youngs_modulus_gpa": {"mean": 111.657, "standard_error": 3.744, "cells": 6}, "refractive_index": {"mean": 2.109, "standard_error": 0.02, "cells": 4}, "static_dielectric_constant": {"mean": 14.66, "standard_error": 0.972, "cells": 4}, "mean_coordination": {"mean": 5.178, "standard_error": 0.054, "cells": 6}, "mean_bond_length_angstrom": {"mean": 2.027, "standard_error": 0.005, "cells": 6}, "formation_energy_ev_per_atom": {"mean": -1.695, "standard_error": 0.007, "cells": 6}, "reuss_lower_bound_on_youngs_modulus_gpa": 101.184, "neighbours": {"Ge": {"O": {"number": 4.562, "median_distance_angstrom": 1.788}}, "O": {"Ge": {"number": 0.198, "median_distance_angstrom": 1.788}, "Sn": {"number": 1.913, "median_distance_angstrom": 2.065}, "Zn": {"number": 1.125, "median_distance_angstrom": 2.005}}, "Sn": {"O": {"number": 5.77, "median_distance_angstrom": 2.065}}, "Zn": {"O": {"number": 4.5, "median_distance_angstrom": 2.005}}}, "notes_on_the_results": {"remarks": ["1 of the 6 melts showed Bragg peaks at first, and ended amorphous only when cooled again, faster.", "HSE06's highest filled and lowest empty levels at Γ, which may be a defect's, lie 2.31, 2.35, 2.39, 1.89 eV apart in the cells. It puts the six levels on each side of the gap 1.19 eV further apart, on average, than r²SCAN does.", "No Tauc gap is given, since the fitted line ends below the cells' lowest transitions.", "The cells' own indices are 2.103, 2.056, 2.123, 2.153, and those cells' mean density is 6.166 g/cm³."]}, "run_times": ["r²SCAN response to a field in our DFT code, 4 runs (99 to 101 atoms): 27 to 31 s each on one H100."]}